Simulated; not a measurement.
{"formula": "CsLiNpBr5", "space_group": "C2/c", "property": "altermagnetism and spin splitting", "method": {"name": "r²SCAN+U (U = 1 eV on Np)", "program": "dft", "known_error": "Its classing of a given order agreed with a second analysis for all 137 antiferromagnets in our tests, and r²SCAN overstated the largest splitting by 40% in the one metal that we set against photoemission (Yang et al., arXiv:2405.12575)."}, "notes": ["These values belong to the calculated collinear order, which may well not be the real one, and another order would have others.", "The remaining notes are on the crystal's structure and ground state.", "The moments on neptunium are the spins alone, without the orbital moment, which opposes the spin and is usually as large or larger. The real moments on neptunium, and their order, may be quite different, or they may vanish.", "With spin–orbit coupling a gap in r²SCAN+U is usually too narrow, so it needn't be nearer the real one than the gap without.", "r²SCAN+U can choose the wrong magnetic order, or give one to a crystal that really has none."], "caution": "Some of these results are doubtful; see the notes after them.", "values": {"is_altermagnet": true, "largest_spin_moment_within_a_sphere_μB": 3.78, "wave_type": "d", "mean_splitting_in_the_top_1_eV_of_filled_states_eV": 0.013, "mean_splitting_in_the_bottom_1_eV_of_empty_states_eV": 0.009, "largest_splitting_in_those_filled_states_eV": 0.074, "is_clearly_below_other_sorts_of_order": false, "best_other_order_less_best_altermagnet_meV_per_magnetic_atom": 0.0}, "structure": {"cell": {"a": 9.605, "b": 13.124, "c": 10.764, "beta": 111.92}, "sites": [["Cs", "4e", 0, 0.3524, 0.25], ["Li", "4e", 0, 0.6928, 0.25], ["Np", "4a", 0, 0, 0], ["Br", "4e", 0, 0.0823, 0.25], ["Br", "8f", 0.1041, 0.2019, 0.6055], ["Br", "8f", 0.1953, 0.4241, 0.9262]], "relaxed_in": "r²SCAN+U (U = 1 eV on Np)", "starting_structure": "a calculated one from the Alexandria database"}, "ground_state": {"method": "r²SCAN+U", "program": "dft", "energy_above_hull_meV_per_atom": 37, "magnetic_order": "antiferromagnetic"}, "notes_on_the_results": {"notes": ["In the calculated order, spins are opposed in all of the Np–Np pairs at 5.38 Å. The real crystal's pattern can be another.", "It is an altermagnet, of d-wave type. No translation or inversion takes one spin's atoms to the other's, but a twofold rotation does. So the two spins' bands are split, with a sign that changes across two surfaces through Γ. Of the orders that were searched, the best that isn't an altermagnet lies within 0.5 meV per Np of it, which is too close to rank. That compares the best order of each sort on the structure and k-points of the search's rougher runs, and so leaves out what each gains by relaxing. The two oppose about the same shares of the near pairs of spins, so a list of orders by those shares may show them as one. An order that alternates from cell to cell is no altermagnet. For each of the 5 distinct ways to double the cell, the one that is most like this order was also run, with no atom moved from this order's own relaxed structure. The lowest of those, which alternates across the (110) planes, lies within 0.5 meV per Np of it, which is too close to rank. The energy that is given for the best other order counts the lowest of the doubled cells too.", "The splittings leave out spin–orbit coupling, and are between each band and the same band of the other spin at its k-point. A mean splitting is over a mesh of 251 k-points that is skewed to keep off the planes where symmetry allows no splitting. The largest splitting found in the top 1 eV of the filled states is 0.074 eV, between −0.08 and −0.01 eV from the valence top, at the zone-boundary point k = (0.5, 0.5, 0). Bands are paired in order of energy, which understates a splitting where they cross. Here k is in the reciprocal axes of the conventional cell."]}, "run_times": {"this_property": ["r²SCAN+U single point with band energies (16 atoms, 63 k-points, bands at 125 k-points, spin-polarised): 2.4 min on 16 vCPUs (Intel Xeon).", "r²SCAN+U single point, 6 runs (spin-polarised): from 84 s (16 atoms, 4×4×4 k-mesh) to 4.4 min (32 atoms, 32 k-points) on 16 vCPUs (Intel Xeon), summing to 15 min.", "Together these used 4.6 vCPU-hours."]}}